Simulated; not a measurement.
{"formula": "Sb8Te9", "space_group": "R-3m", "property": "Mössbauer parameters", "of": {"nucleus": "121Sb"}, "method": {"name": "r²SCAN+rVV10", "program": "dft", "known_error": "These runs use's own PAW data, which differ from the ground state's."}, "notes": ["The parameters are for atoms at rest. Velocities are for the γ ray of 37.13 keV. The coupling is eQVzz, for the ground level's tabulated quadrupole moment Q of −543 mb (Stone, IAEA, INDC(NDS)-0833, 2021). A site's number counts its element's sites in the structure's order.", "Spin–orbit coupling is left out, which can move the gradients at and beside Sb and Te. In our tests it moved some heavy elements' by next to nothing, and Bi's in Bi₂Se₃ by over half."], "caution": "Some of these results are doubtful; see the notes after them.", "structure": {"cell": {"a": 4.294, "c": 103.923}, "sites": [["Sb", "6c", 0, 0, 0.1179], ["Sb", "6c", 0, 0, 0.174], ["Sb", "6c", 0, 0, 0.3523], ["Sb", "6c", 0, 0, 0.4133], ["Te", "3a", 0, 0, 0], ["Te", "6c", 0, 0, 0.0637], ["Te", "6c", 0, 0, 0.2344], ["Te", "6c", 0, 0, 0.2981], ["Te", "6c", 0, 0, 0.4676]], "relaxed_in": "r²SCAN+rVV10", "starting_structure": "a measured one from the Crystallography Open Database"}, "values": {"sites": {"Sb1": {"isomer_shift_mm_per_s": -6.02, "quadrupole_coupling_mm_per_s": -0.7, "Vzz_1e21_V_per_m2": 1.59, "asymmetry": 0, "Vzz_axis": "along c"}, "Sb2": {"isomer_shift_mm_per_s": -2.93, "quadrupole_coupling_mm_per_s": 2.43, "Vzz_1e21_V_per_m2": -5.55, "asymmetry": 0, "Vzz_axis": "along c"}, "Sb3": {"isomer_shift_mm_per_s": -6.11, "quadrupole_coupling_mm_per_s": -0.36, "Vzz_1e21_V_per_m2": 0.81, "asymmetry": 0, "Vzz_axis": "along c"}, "Sb4": {"isomer_shift_mm_per_s": -6.05, "quadrupole_coupling_mm_per_s": -0.33, "Vzz_1e21_V_per_m2": 0.74, "asymmetry": 0, "Vzz_axis": "along c"}}, "mean_isomer_shift_mm_per_s": -5.28}, "ground_state": {"method": "r²SCAN+rVV10", "program": "dft", "energy_above_hull_meV_per_atom": null, "magnetic_order": "none"}, "notes_on_the_results": {"notes": ["At Sb3, a coarser mesh of k-points changes the quadrupole coupling by 0.03 mm/s.", "At Sb4, a coarser mesh of k-points changes the quadrupole coupling by 0.06 mm/s.", "By Löwdin's projections in the DFT code, Sb1's valence shell holds 1.92 s and 2.79 p electrons, of which the p orbital along the axis of Vzz holds 0.92 electrons, and the two across it 0.93 each on average; Sb2's valence shell holds 1.82 s and 3.16 p electrons, of which the p orbital along the axis of Vzz holds 1.12 electrons, and the two across it 1.02 each on average; Sb3's valence shell holds 1.93 s and 2.76 p electrons, of which the p orbital along the axis of Vzz holds 0.92 electrons, and the two across it 0.92 each on average. These counts move charge from anions to cations, so they compare only between sites with like neighbours, and to about 0.03 electron. In our tests an imbalance of under 0.2 electron followed the gradient poorly. In a few test crystals an s electron was worth about −19 mm/s of shift, and a p electron +1.", "The isomer shift is against InSb, from the density at the nucleus by a straight line that is fitted to the measured shifts of 16 sites. How well it ranks similar crystals hasn't been tested.", "The remaining notes are on the crystal's structure and ground state.", "The ground state's bands, in r²SCAN+rVV10, touch or overlap only slightly, and that functional can close a real gap.", "Spin–orbit coupling takes the ground state's density of states at the Fermi level from 0.01 to 0.03 per eV per atom.", "We don't give the energy above the hull, which is in doubt."]}, "run_times": {"this_property": ["r²SCAN+rVV10 single point with electric field gradients (17 atoms, 484 k-points): 3.9 min on 4 vCPUs (Intel Xeon).", "r²SCAN+rVV10 single point with electric field gradients on a coarser k-mesh as a check (17 atoms, 196 k-points): 52 s on 4 vCPUs (Intel Xeon).", "r²SCAN+rVV10 single point (17 atoms, 100 k-points): 19 s on 16 vCPUs (AMD EPYC).", "Together these used 24 vCPU-minutes."]}}